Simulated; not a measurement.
{"formula": "Zn3TeSe2", "space_group": "Cc", "property": "Raman spectrum", "method": {"name": "harmonic modes at Γ, from force constants by displacements in r²SCAN+rVV10, and Born charges and Raman tensors by perturbation theory in r²SCAN, with Placzek's formula for a powder's areas at 532 nm and 300 K, off resonance", "program": "The DFT code, with our own scripts for the modes, their symmetries and their areas", "known_error": "In our tests on 40 insulators, half of 110 measured Raman lines were met within 1.4%, and nine in ten within 7%; the line of largest area was the one that is measured strongest in 8 of 10 crystals (whose spectra we took from memory), and no efficiency was set against a measured one."}, "notes": ["Strongest means of largest area. Widths aren't calculated, and a narrow line may stand taller.", "Only a few kinds of bond are examined in naming a mode's motion, so it may also stretch others.", "The values leave out spin–orbit coupling.", "The remaining notes are on the crystal's structure and ground state.", "The gap in r²SCAN+rVV10 is typically 20 to 30% too narrow, by our tests.", "With spin–orbit coupling a gap in r²SCAN+rVV10 is usually too narrow, so it needn't be nearer the real one than the gap without."], "caution": "Some of these results are doubtful; see the notes after them.", "structure": {"cell": {"a": 7.088, "b": 12.278, "c": 7.086, "beta": 109.43}, "sites": [["Zn", "4a", 0, 0.0824, 0], ["Zn", "4a", 0.0215, 0.2409, 0.5016], ["Zn", "4a", 0.0264, 0.4066, 0.0202], ["Te", "4a", 0.3911, 0.0853, 0.1315], ["Se", "4a", 0.39, 0.2541, 0.6326], ["Se", "4a", 0.3912, 0.4172, 0.1319]], "relaxed_in": "r²SCAN+rVV10", "starting_structure": "a calculated one from the Alexandria database"}, "values": {"lines_allowed_by_symmetry": 33, "strongest_line_cm-1": 178, "strongest_line_percent_of_area": 25, "strongest_line_efficiency_1e-9_per_cm_per_sr": 78, "total_efficiency_1e-9_per_cm_per_sr": 310, "lines": [{"frequency_cm-1": 49, "symmetry": "A″", "area_percent_of_strongest": null, "kinetic_energy_and_motion": "Zn 46%, Te 28%, Se 26%"}, {"frequency_cm-1": 49, "symmetry": "A′", "area_percent_of_strongest": null, "kinetic_energy_and_motion": "Zn 46%, Te 27%, Se 27%"}, {"frequency_cm-1": 62, "symmetry": "A″", "area_percent_of_strongest": 6, "kinetic_energy_and_motion": "Zn 49%, Te 32%, Se 19%"}, {"frequency_cm-1": 65, "symmetry": "A′", "area_percent_of_strongest": 1, "kinetic_energy_and_motion": "Zn 55%, Se 30%, Te 15%"}, {"frequency_cm-1": 70, "symmetry": "A′", "area_percent_of_strongest": 7, "kinetic_energy_and_motion": "Zn 55%, Se 27%, Te 18%"}, {"frequency_cm-1": 72, "symmetry": "A″", "area_percent_of_strongest": 15, "kinetic_energy_and_motion": "Zn 58%, Se 28%"}, {"frequency_cm-1": 86, "symmetry": "A″", "area_percent_of_strongest": 3, "kinetic_energy_and_motion": "Zn 58%, Se 24%, Te 19%"}, {"frequency_cm-1": 87, "symmetry": "A′", "area_percent_of_strongest": 23, "kinetic_energy_and_motion": "Zn 58%, Se 24%, Te 17%"}, {"frequency_cm-1": 89, "symmetry": "A′", "area_percent_of_strongest": 6, "kinetic_energy_and_motion": "Zn 63%, Se 22%, Te 15%"}, {"frequency_cm-1": 92, "symmetry": "A″", "area_percent_of_strongest": 8, "kinetic_energy_and_motion": "Zn 62%, Se 24%"}, {"frequency_cm-1": 152, "symmetry": "A′", "area_percent_of_strongest": 70, "kinetic_energy_and_motion": "Zn 39%, Se 34%, Te 27%"}, {"frequency_cm-1": 152, "symmetry": "A″", "area_percent_of_strongest": 9, "kinetic_energy_and_motion": "Te 39%, Zn 35%, Se 26%"}, {"frequency_cm-1": 158, "symmetry": "A″", "area_percent_of_strongest": 3, "kinetic_energy_and_motion": "Se 43%, Zn 36%, Te 20%"}, {"frequency_cm-1": 158, "symmetry": "A′", "area_percent_of_strongest": 5, "kinetic_energy_and_motion": "Se 45%, Zn 32%, Te 23%"}, {"frequency_cm-1": 163, "symmetry": "A″", "area_percent_of_strongest": "<1", "kinetic_energy_and_motion": "Zn 65%, Se 23%; stretches Zn–Te"}, {"frequency_cm-1": 177, "symmetry": "A″", "area_percent_of_strongest": 2, "kinetic_energy_and_motion": "Zn 66%, Te 20%; stretches Zn–Te"}, {"frequency_cm-1": 178, "symmetry": "A′", "area_percent_of_strongest": 100, "kinetic_energy_and_motion": "Zn 69%, Te 25%; stretches Zn–Te"}, {"frequency_cm-1": 184, "symmetry": "A′", "area_percent_of_strongest": 4, "kinetic_energy_and_motion": "Zn 71%, Te 27%; stretches Zn–Te"}, {"frequency_cm-1": 184, "symmetry": "A″", "area_percent_of_strongest": 1, "kinetic_energy_and_motion": "Zn 69%, Te 24%; stretches Zn–Te"}, {"frequency_cm-1": 189, "symmetry": "A′", "area_percent_of_strongest": 26, "kinetic_energy_and_motion": "Zn 63%, Te 34%; stretches Zn–Te"}, {"frequency_cm-1": 191, "symmetry": "A″", "area_percent_of_strongest": 7, "kinetic_energy_and_motion": "Zn 61%, Te 28%; stretches Zn–Te"}, {"frequency_cm-1": 194, "symmetry": "A″", "area_percent_of_strongest": 3, "kinetic_energy_and_motion": "Zn 47%, Se 46%; stretches Zn–Se"}, {"frequency_cm-1": 199, "symmetry": "A′", "area_percent_of_strongest": 3, "kinetic_energy_and_motion": "Zn 50%, Se 48%; stretches Zn–Se"}, {"frequency_cm-1": 201, "symmetry": "A′", "area_percent_of_strongest": 6, "kinetic_energy_and_motion": "Se 51%, Zn 46%; stretches Zn–Se"}, {"frequency_cm-1": 202, "symmetry": "A′", "area_percent_of_strongest": 5, "kinetic_energy_and_motion": "Se 49%, Zn 47%; stretches Zn–Se"}, {"frequency_cm-1": 202, "symmetry": "A″", "area_percent_of_strongest": 5, "kinetic_energy_and_motion": "Zn 48%, Se 43%; stretches Zn–Se"}, {"frequency_cm-1": 204, "symmetry": "A″", "area_percent_of_strongest": 9, "kinetic_energy_and_motion": "Se 61%, Zn 39%; stretches Zn–Se"}, {"frequency_cm-1": 207, "symmetry": "A′", "area_percent_of_strongest": 9, "kinetic_energy_and_motion": "Se 50%, Zn 49%; stretches Zn–Se"}, {"frequency_cm-1": 210, "symmetry": "A″", "area_percent_of_strongest": 9, "kinetic_energy_and_motion": "Se 55%, Zn 44%; stretches Zn–Se"}, {"frequency_cm-1": 215, "symmetry": "A″", "area_percent_of_strongest": 23, "kinetic_energy_and_motion": "Se 60%, Zn 36%; stretches Zn–Se"}, {"frequency_cm-1": 216, "symmetry": "A′", "area_percent_of_strongest": 12, "kinetic_energy_and_motion": "Se 59%, Zn 36%; stretches Zn–Se"}, {"frequency_cm-1": 222, "symmetry": "A′", "area_percent_of_strongest": 17, "kinetic_energy_and_motion": "Se 59%, Zn 38%; stretches Zn–Se"}, {"frequency_cm-1": 222, "symmetry": "A″", "area_percent_of_strongest": 7, "kinetic_energy_and_motion": "Se 58%, Zn 39%; stretches Zn–Se"}], "optical_modes_by_where_symmetry_allows_them": {"Raman and infrared": "16A′ + 17A″"}, "mean_electronic_permittivity": 6.94}, "ground_state": {"method": "r²SCAN+rVV10", "program": "dft", "energy_above_hull_meV_per_atom": 14, "magnetic_order": "none"}, "notes_on_the_results": {"notes": ["Its lines under 50 cm⁻¹ aren't counted among the strongest, in the shares or in the efficiencies. They lie close to the laser's own line, and their areas go nearly as the inverse square of an unsure frequency. As calculated, and in percent of the strongest line above 50 cm⁻¹, those areas are under 1 at 49 and 4 at 49 cm⁻¹.", "The line at 152 cm⁻¹ is 70% as strong as the strongest, so the calculation's error could make them change places.", "In the vibration at 178 cm⁻¹, with the largest move of an atom taken as 0.1 Å, the first-order changes of length include +0.01 to +0.04 Å for Zn–Se (2.44 to 2.47 Å long, and changing most at 2.44) and −0.14 to +0.06 Å for Zn–Te (2.60 to 2.62 Å long).", "For the three strongest lines above 50 cm⁻¹, the sites with at least 15% of the kinetic energy are: Zn1 (35%), Zn2 (28%) and Te (25%) in the A′ line at 178 cm⁻¹; Zn3 (29%), Te (27%), Se2 (18%) and Se1 (16%) in the A′ line at 152 cm⁻¹; Zn3 (45%) and Te (34%) in the A′ line at 189 cm⁻¹. An element's sites are numbered in the structure's order.", "With a least direct gap of only 1.73 eV in r²SCAN+rVV10, the Raman strengths are rough, and in our test a gap of 1.2 eV gave ZnO the wrong strongest line. They grow fast as a gap narrows, so any error in the gap shows in them, and a laser of 2.33 eV that is near the real gap, or above it, gives other strengths, by resonance.", "Polar modes are given at their transverse frequencies, with only the Raman area that is scattered within about 15 cm⁻¹ of those. Their longitudinal and oblique waves scatter at other frequencies, up to 242 cm⁻¹, and are left out of the lines, the total and the shares.", "A separate calculation of its harmonic spectrum, by frozen waves, found no imaginary mode at its own wavevectors."]}, "run_times": {"this_property": ["r²SCAN+rVV10 finite-difference Γ-point phonons with their ground state (12 atoms, 60 k-points): 3.9 min on 16 vCPUs (AMD EPYC).", "r²SCAN DFPT permittivity and Born charges with their ground state (12 atoms, 60 k-points, 6×6×6 k-mesh for the density and further k-points of its own for the field's response): 2.1 min on 16 vCPUs (AMD EPYC).", "r²SCAN DFPT Raman tensors and χ⁽²⁾ with their ground state (12 atoms, 4×4×4 k-mesh, 7×7×7 k-mesh for the density and further k-points of its own for the field's response): 17 min on 16 vCPUs (AMD EPYC).", "Together these used 6.3 vCPU-hours."]}}